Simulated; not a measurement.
{"fragment": "CHCHNH", "formula": "C2H3N", "face": "Ni₂Al₃(10-11)", "about": "Part of a network of reactions for the thermal atomic layer deposition of Ni2Al3 on itself. The slab was cut from the crystal at rev-vdW-DF2's lattice (a = 4.023, c = 4.895 Å), and is 8.5 Å thick, with its lowest 56% of atoms held and Al outermost. In rev-vdW-DF2 it had the lowest surface energy of 27 endings of 9 low-index faces that aren't polar, each in its smallest cell, at chemical potentials midway between those of the film's equilibria with its two neighbouring solids. In rev-vdW-DF2's tests of this slab with Cl, CO and an adatom, a finer k-mesh than the energies' moved an energy of adsorption by up to 0.01 eV (0.9%), a wider cell (where the site was the same) by 0.01 eV (0.9%), and more held layers by 0.04 eV (2.9%), where the percentages are of those energies' mean size.", "method": "Plane-wave PAW DFT. rev-vdW-DF2 made the structures and vibrations, from starts that learned potentials proposed, and r²SCAN+rVV10, optB88-vdW and RPBE are single points on those structures. optB88-vdW is close kin to rev-vdW-DF2, so their agreement shows little, and RPBE has no dispersion, so it binds large fragments too weakly. A star marks what is adsorbed. Each fragment is alone in its cell on a clean face, where a film that grows is crowded and rough. Energies are electronic, with no zero-point energy unless they say so. The slab is Al60Ni30, with its lowest 50 atoms held, in a cell of 1.21 nm² by 25 Å, with a dipole correction. Its k-mesh is 2×2 shifted for structures and 3×3 for energies, which are extrapolated from a Gaussian smearing of 0.2 eV. Each energy had a search for lower electronic states. rev-vdW-DF2's also tested for a magnet, and the other methods have spin only where it found one. Free molecules and solids were relaxed in rev-vdW-DF2 too, in cells and meshes of their own, and each method has one cutoff for them and the slab. Atoms count as bonded within 1.22 times the sum of their covalent radii plus 0.1 Å, and hollows of different stacking aren't told apart. Wavenumbers are with the slab held still, so by the reduced mass the stretch of a bond to one of its atoms is too low, by up to about half where that atom is much the lighter.", "search": "The learned potential PET-MAD relaxed 112 starts, which were made by docking it at random sites. It then tried 64 changes to the lowest. Another learned potential relaxed 144 more starts. DFT relaxed 5 of the proposed structures.", "known_errors": ["Against 9 binding energies of H, O and small molecules on Ru, Rh and Ir, derived from measurements, the mean absolute error was 0.33 eV (29% of the mean size) in rev-vdW-DF2, 0.49 (43%) in r²SCAN+rVV10, 0.33 (29%) in optB88-vdW and 0.29 (25%) in RPBE. In rev-vdW-DF2, all of them were too strong. RPBE's error is mostly that of NH₃ and two alkanes, which it binds too weakly or not at all. In rev-vdW-DF2, 7 differences between them of over 0.2 eV (0.61 on average) were 25% off, and 100% had the right sign. So rev-vdW-DF2 missed our pass mark (0.2 eV and 25%, with differences under 50% off and 85% right in sign). Trends between faces are barely tested. No measured case had a halogen, a precursor or a large ligand, or was on Mo or a compound.", "A random 75 early fragments were searched again, about three times as hard and from another seed. In rev-vdW-DF2 that found a state over 0.1 eV lower (3% of a mean formation energy) in 6 of them, by at most 0.8 eV. The larger ones among them had had about 50 to 65 starts on PET-MAD, where later ones have 112."], "formation_energy_eV": {"reaction": "2 CH4(g) + NH3(g) → CHCHNH* + 4 H2(g)", "rev-vdW-DF2": 0.9, "r²SCAN+rVV10": 1.17, "optB88-vdW": 0.76, "RPBE": 1.7, "range": "0.94 eV, 83% of their mean size (0.41 eV without RPBE)", "signs": "agree"}, "in_rev-vdW-DF2": {"bonded": "C to 2 Al; N to 1 Al", "bonds_to_the_slab_Å": {"C1–Al(s)": [2.06, 2.15], "N5–Al(s)": [1.93]}, "own_bonds_Å": {"C1–H2": 1.1, "C1–C3": 1.41, "C3–H4": 1.1, "C3–N5": 1.34, "N5–H6": 1.02}, "bader_charge_e": -1.58, "bader_charges_e": {"C1": -1.06, "H2": -0.0, "C3": 0.5, "H4": 0.02, "N5": -1.41, "H6": 0.36}, "work_function_eV": {"clean": 3.87, "with_it": 3.54}, "largest_move_of_a_slab_atom_Å": 0.52, "poses_and_their_eV_above_it_on_the_structures_mesh": [["C to 2 Al; N to 1 Al", 0.0], ["C to 2 Al; N to 1 Al", 0.13], ["C to 2 Al; N to 2 Al", 0.26], ["C to 2 Al; N to 1 Al", 0.28], ["C to 2 Al; N to 2 Al", 0.4]], "structure_Å": "C1 0.00 0.00 1.80; H2 -0.38 0.80 2.46; C3 0.54 -1.08 2.54; H4 0.35 -1.13 3.63; N5 1.29 -2.06 2.04; H6 1.54 -2.77 2.74; Al(s) -1.46 -0.32 0.26; Al(s) 1.09 0.52 0.13; Al(s) 1.65 -2.41 0.18"}, "run_times": ["a search for a fragment's poses with the learned potential PET-MAD (96 atoms): 528 s on 16 vCPUs (AMD EPYC).", "relaxations with a learned potential, and not DFT (96 atoms): 17 s on one shared H100.", "rev-vdW-DF2 relaxation of a slab, 6 runs (90 to 96 atoms): 31 to 135 s each on 16 vCPUs (AMD EPYC, Intel Xeon).", "rev-vdW-DF2 single point on a slab, with a search for lower electronic states, 3 runs (90 to 96 atoms): 43 to 650 s each on 16 vCPUs (AMD EPYC, Intel Xeon).", "r²SCAN+rVV10 single point on a slab, with a search for lower electronic states, 2 runs (90 to 96 atoms): 115 to 135 s each on 16 vCPUs (AMD EPYC).", "optB88-vdW single point on a slab, with a search for lower electronic states, 2 runs (90 to 96 atoms): 32 to 50 s each on 16 vCPUs (AMD EPYC).", "RPBE single point on a slab, with a search for lower electronic states, 2 runs (90 to 96 atoms): 34 to 42 s each on 16 vCPUs (AMD EPYC).", "rev-vdW-DF2 force constants of an adsorbate by finite differences in the DFT code (96 atoms): 622 s on 16 vCPUs (AMD EPYC)."]}